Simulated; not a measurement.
{"formula": "ZrTi2V", "space_group": "P4/mmm", "property": "plasma frequency and Fermi velocity", "method": {"name": "r²SCAN", "program": "The DFT code and BoltzTraP2 26.3.1", "known_error": "In our tests on 28 metals, its plasma frequencies missed the measured ones by 13% in the median and were mostly too high, most of all in the magnets Fe and FeSn, at 1.7 and 2.6 times the measured."}, "notes": ["BoltzTraP2 interpolated the bands from 147 irreducible k-points. The sums over the Fermi surface are at 300 K, without spin–orbit coupling. The plasma frequency is Drude's, unscreened. All electrons are taken to have one mean free path λ, which isn't calculated. Correlations that make electrons heavier are left out.", "These are the figures of the magnetic order that is given, and can change much with that order.", "The remaining notes are on the crystal's structure and ground state.", "A non-collinear magnetic order, of which none was calculated, may be lower.", "r²SCAN can give a metal moments that are too large, or that the real one lacks, and can choose the wrong order."], "values": {"plasma_frequency_eV": 3.78, "rms_fermi_velocity_1e5_m_per_s": 3.11, "resistivity_times_mean_free_path_1e-16_ohm_m2": 11.4, "lowest_plasma_frequency_eV": 3.35, "highest_plasma_frequency_eV": 3.98, "resistivity_times_mean_free_path_along_best_axis_1e-16_ohm_m2": 10.1, "resistivity_times_mean_free_path_along_worst_axis_1e-16_ohm_m2": 15.4}, "structure": {"cell": {"a": 3.185, "c": 7.193}, "sites": [["Zr", "1a", 0, 0, 0], ["Ti", "2h", 0.5, 0.5, 0.2798], ["V", "1b", 0, 0, 0.5]], "relaxed_in": "r²SCAN", "starting_structure": "a calculated one from the Alexandria database"}, "ground_state": {"method": "r²SCAN", "program": "dft", "energy_above_hull_meV_per_atom": 32, "magnetic_order": "antiferromagnetic"}, "notes_on_the_results": {"notes": ["The plasma frequency is 3.98 eV in the ab plane and 3.35 along c, with a root mean square of 3.78. On their own k-mesh, these sums have 1.03 states per eV and atom at the Fermi level.", "The resistivity times λ is 10.1 × 10⁻¹⁶ Ω m² in the ab plane and 15.4 along c, with a harmonic mean of 11.4."]}, "run_times": {"this_property": ["r²SCAN single point with band energies, 3 runs (8 atoms, 2,048 k-points, spin-polarised): from 27 s (bands at 63 k-points) to 39 s (bands at 320 k-points) on 16 vCPUs, summing to 97 s.", "BoltzTraP2, band interpolation and Boltzmann transport, 2 runs (8 atoms): 5 s (24 bands, 63 irreducible k-points) and 7 s (22 bands, 147 irreducible k-points) on 4 vCPUs (AMD EPYC).", "Together these used 27 vCPU-minutes."]}}